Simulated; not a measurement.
{"formula": "SnP4O12", "space_group": "C2/c", "property": "effective masses", "method": {"name": "r²SCAN without spin–orbit coupling or phonons, as the bare bands' conductivity masses, averaged over each edge's carriers at 300 K", "program": "The DFT code and BoltzTraP2 26.3.1", "known_error": "We have no test on bands as narrow as its holes', whose masses depend strongly on the functional, and whose real carriers often hop as small polarons, while in our tests the electrons' masses of 12 semiconductors were 8% off HSE06's."}, "notes": ["A carrier's mass is the harmonic mean over directions.", "The distance to the next band is the least at one k-point, among the states within 0.1 eV of the edge.", "Values are capped at 50 mₑ. A heavier mass is only rough, and the interpolation's noise can make it far too light.", "Coordinates of k are in the reciprocal axes of the conventional cell.", "The remaining notes are on the crystal's structure and ground state.", "The gap in r²SCAN is typically 20 to 30% too narrow, by our tests."], "caution": "The crystal's structure or ground state is in some doubt; see the notes after the results.", "values": {"electron_mass_mₑ": 0.86, "electron_masses_by_direction_mₑ": {"at 11° from the normal to the bc plane": 0.68, "at 11° from c": 1.0, "along b": 1.0}, "electron_density_of_states_mass_mₑ": 0.84, "effective_density_of_conduction_states_at_300_K_per_cm3": 1.9e+19, "conduction_bottom_at": "Γ", "distance_to_the_next_conduction_band_eV": 0.59, "hole_mass_mₑ": 14, "hole_masses_by_direction_mₑ": {"along b": 7.0, "at 14° from [101]": 18, "at 3° from [10−1]": "over 50"}, "hole_density_of_states_mass_mₑ": 16, "effective_density_of_valence_states_at_300_K_per_cm3": 1.6e+21, "valence_top_at": "near k = (0.23, 0, −0.41)", "distance_to_the_next_valence_band_eV": 0.0}, "structure": {"cell": {"a": 12.106, "b": 8.291, "c": 10.261, "beta": 121.09}, "sites": [["Sn", "4e", 0, 0.055, 0.25], ["P", "8f", 0.002, 0.2635, 0.9736], ["P", "8f", 0.206, 0.4884, 0.1841], ["O", "8f", 0.0229, 0.2315, 0.3999], ["O", "8f", 0.0277, 0.1214, 0.904], ["O", "8f", 0.1086, 0.3655, 0.657], ["O", "8f", 0.1225, 0.3794, 0.0336], ["O", "8f", 0.1914, 0.0582, 0.3416], ["O", "8f", 0.2412, 0.408, 0.3263]], "relaxed_in": "r²SCAN", "starting_structure": "a calculated one from the Alexandria database"}, "ground_state": {"method": "r²SCAN", "program": "dft", "energy_above_hull_meV_per_atom": 20, "magnetic_order": "none"}, "notes_on_the_results": {"notes": ["The valence band comes within 0.02 eV of its top at Γ too.", "Holes, whose edge lies at a point near k = (0.23, 0, −0.41): 6.97 mₑ along b, 17.7 at 14° from [101] and 51 at 3° from [10−1], with a harmonic mean of 13.7. Their band comes within 0.02 eV of that edge at Γ, where the gap counts as direct. Their density-of-states mass, with all bands and valleys, is 16.2 mₑ. At the edge's own wavevector, the next band lies 0.06 eV lower. Among the states within 0.1 eV of the edge, that vertical distance falls to zero.", "The remaining notes are on the crystal's structure and ground state.", "Only estimates put some other structures of this formula higher, so one may still be lower. They rest partly on a stored DFT result in the DFT code's r²SCAN+rVV10, shifted by a fit to the scale of the DFT code's r²SCAN, and partly on structures that a learned potential relaxed, and DFT didn't."]}, "run_times": {"this_property": ["r²SCAN single point with band energies, 5 runs (34 atoms, 18 k-points): from 13 s (bands at 42 k-points) to 40 s (bands at 320 k-points) on 16 vCPUs (AMD EPYC), summing to 2.4 min.", "r²SCAN single point with band energies (34 atoms, 18 k-points, bands at 1 k-point): 19 s on 4 vCPUs (AMD EPYC).", "BoltzTraP2, band interpolation and Boltzmann transport (34 atoms, 10 bands, 455 irreducible k-points): 5 s on 4 vCPUs (Intel Xeon).", "Together these used 40 vCPU-minutes."]}}